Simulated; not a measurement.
{"material": "amorphous Si₉₅Al₅ oxide", "family": "silicate glasses and oxynitrides", "design": {"base": "Si", "second": "Al", "second_percent": 5, "third": null, "third_percent": 0, "fourth": null, "fourth_percent": 0, "nitrogen": 0}, "nominal_atomic_percent": {"Al": 1.68, "O": 66.39, "Si": 31.93}, "method": "One cell of this glass, which learned potentials quenched from the melt and DFT then relaxed. One cell's values scatter about the glass's. Springs kept the hot anions from pairing. So fast a quench leaves more disorder than a real glass has, and the composition may really crystallise or unmix. VASP then calculated the cells in r²SCAN+rVV10 at one k-point, without spin. A cell counts as relaxed if no force is over 0.15 eV/Å. A learned potential proposes how the ions follow a strain or a field, and directions in which it slides are pinned. That can leave one cell's modulus a fifth too high. The moduli are Voigt's averages, an upper bound. Neighbours are counted within 1.32 times the cation's usual distance to its three nearest anions, and their means are over the cations. The mean bond length averages each kind of bond's median. The formation energy is from the elements' crystals and molecules, whose runs had their own cutoff and k-meshes, with no correction. The electrons' responses are plain r²SCAN's. The spectrum is of independent electrons on a finer mesh, with the empty bands raised by HSE06's shift. Tauc's line is fitted where α is 30,000 to 200,000 per cm, and no gap is given where it ends well below the cells' lowest transitions. The index is at 633 nm, from ε∞ in a finite field, with that spectrum's dispersion.", "check_against_measurements": {"summary": "Against measurements on dense films and bulk glasses of oxides and oxynitrides, this method's mean error, and its root-mean-square error in a change, were: density 1% low and 5% (45 cases); Young's modulus 18% low and 21% (29 cases); index 1% high and 3% (34 cases); dielectric constant κ 3% low and 37% (76 cases); Tauc gap 13% low and 23% (31 cases, and 1 with no value). Over amorphous materials of all sorts, they were 1% high and 2% for 50 bond lengths, and 1% high and 13% for 53 coordination numbers. No formation energy or thermal conductivity was compared.", "properties": {"density": {"bar": "met", "least_change_taken_as_resolved": "12%"}, "Young's modulus": {"bar": "missed, with an error in a change of 21% (23% among films), against a bar of 11% and 64% for predicting no change", "least_change_taken_as_resolved": "26%"}, "refractive index": {"bar": "missed, with an error in a change of 4.1% among films, against a bar of 3.5% and 19% for predicting no change", "least_change_taken_as_resolved": "7%"}, "dielectric constant κ": {"bar": "missed, with an error in a change of 37% (45% among films), against a bar of 15% and 90% for predicting no change", "least_change_taken_as_resolved": "45%"}, "Tauc gap": {"bar": "missed, with an error in a change of 23%, against a bar of 9% and 39% for predicting no change", "least_change_taken_as_resolved": "26%"}, "mean bond length": {"bar": "missed, with an error in a change of 2.7% among films, against a bar of 2% and 22% for predicting no change", "least_change_taken_as_resolved": "4%"}, "mean coordination number": {"bar": "missed, with an error in a change of 13% (15% among films), against a bar of 10% and 69% for predicting no change", "least_change_taken_as_resolved": "17%"}}}, "atoms_in_the_cell": {"Al": 2, "O": 67, "Si": 32}, "density_g_per_cm3": 2.339, "youngs_modulus_gpa": 81.184, "mean_coordination": 4.0, "mean_bond_length_angstrom": 1.628, "formation_energy_ev_per_atom": -2.958, "static_dielectric_constant": 4.191, "refractive_index": 1.491, "tauc_gap_ev": 7.624, "bulk_modulus_gpa": 46.295, "shear_modulus_gpa": 33.61, "electronic_dielectric_constant": 2.199, "hse06_gap_between_levels_at_gamma_ev": 6.922, "failures": [], "structure_from_the_learned_potential": {"cubic_cell_side_angstrom": 11.291, "positions_angstrom": {"Al": [[10.729, 8.678, 4.068], [5.989, 7.244, 0.152]], "O": [[6.642, 5.788, 8.156], [5.433, 3.741, 8.972], [5.322, 4.575, 6.155], [11.198, 4.173, 9.457], [0.234, 10.424, 9.895], [0.285, 10.068, 3.463], [7.5, 11.138, 1.518], [2.964, 4.313, 10.185], [9.646, 7.317, 0.578], [5.79, 3.362, 3.827], [2.91, 6.956, 10.291], [0.314, 0.686, 6.624], [4.471, 10.307, 9.12], [1.827, 5.663, 3.434], [7.392, 2.435, 8.122], [7.696, 3.61, 5.715], [2.714, 0.502, 7.818], [5.146, 8.676, 11.073], [3.158, 2.068, 0.384], [0.995, 3.45, 0.458], [4.893, 1.438, 9.575], [7.491, 10.89, 4.063], [9.735, 10.837, 8.136], [2.808, 3.255, 3.701], [6.735, 10.746, 10.396], [9.388, 8.775, 9.688], [2.583, 1.234, 5.29], [7.674, 1.872, 11.059], [2.769, 7.469, 1.707], [3.96, 5.794, 8.138], [6.049, 6.636, 1.74], [11.172, 7.76, 5.458], [4.256, 9.267, 5.771], [4.424, 11.056, 0.48], [9.672, 3.547, 0.317], [9.486, 10.496, 5.672], [9.343, 11.17, 11.035], [6.826, 5.669, 4.2], [4.347, 5.607, 3.516], [3.363, 0.831, 2.721], [9.599, 6.208, 9.387], [1.851, 10.088, 5.952], [5.237, 5.79, 10.426], [0.106, 6.016, 7.502], [0.045, 8.631, 7.959], [2.417, 8.214, 4.171], [5.581, 7.95, 3.934], [0.858, 8.447, 0.253], [7.638, 4.408, 10.299], [9.747, 0.472, 2.824], [0.884, 1.386, 3.298], [5.442, 1.934, 1.646], [0.201, 7.56, 2.685], [7.199, 3.846, 1.474], [7.036, 9.142, 5.828], [0.349, 0.088, 1.084], [5.411, 7.174, 6.431], [9.001, 8.691, 3.959], [5.181, 1.258, 7.282], [7.745, 1.96, 3.054], [9.383, 4.194, 7.608], [2.148, 7.64, 6.714], [0.838, 6.126, 0.591], [7.443, 7.166, 10.54], [11.057, 1.693, 10.299], [9.288, 1.71, 6.568], [3.23, 4.495, 1.45]], "Si": [[0.026, 0.144, 2.685], [4.098, 1.11, 1.293], [1.872, 7.225, 3.059], [5.197, 10.197, 10.61], [6.388, 4.945, 9.501], [8.245, 9.743, 4.904], [0.512, 7.489, 6.9], [11.153, 7.376, 1.034], [2.585, 3.562, 0.294], [10.509, 9.634, 8.906], [5.817, 2.244, 8.46], [6.433, 4.298, 4.988], [10.389, 5.156, 8.452], [5.725, 6.472, 3.277], [6.496, 2.784, 2.499], [11.035, 3.237, 10.765], [3.092, 4.699, 3.056], [8.993, 7.361, 10.333], [8.453, 3.006, 7.011], [1.873, 0.33, 6.426], [10.036, 0.298, 6.741], [3.695, 5.658, 9.715], [2.015, 7.27, 0.275], [4.22, 0.452, 8.404], [8.072, 3.385, 0.186], [7.809, 0.257, 11.283], [8.157, 0.43, 2.869], [5.623, 8.434, 5.474], [10.925, 0.211, 10.936], [2.413, 1.676, 3.745], [5.301, 5.809, 7.201], [2.708, 8.77, 5.677]]}}, "structure_relaxed_by_dft": {"cubic_cell_side_angstrom": 11.286, "positions_angstrom": {"Al": [[10.713, 8.664, 4.056], [5.978, 7.225, 0.15]], "O": [[6.629, 5.805, 8.145], [5.437, 3.75, 8.948], [5.311, 4.575, 6.148], [11.21, 4.17, 9.453], [0.24, 10.41, 9.883], [0.28, 10.05, 3.446], [7.505, 11.134, 1.525], [2.966, 4.302, 10.182], [9.622, 7.302, 0.587], [5.792, 3.362, 3.825], [2.893, 6.948, 10.282], [0.314, 0.687, 6.634], [4.479, 10.3, 9.114], [1.826, 5.663, 3.437], [7.396, 2.429, 8.123], [7.688, 3.617, 5.721], [2.715, 0.503, 7.826], [5.142, 8.659, 11.067], [3.161, 2.065, 0.397], [0.996, 3.445, 0.469], [4.893, 1.447, 9.575], [7.493, 10.908, 4.078], [9.722, 10.834, 8.139], [2.815, 3.253, 3.698], [6.738, 10.73, 10.397], [9.379, 8.766, 9.695], [2.585, 1.235, 5.298], [7.668, 1.869, 11.046], [2.759, 7.468, 1.702], [3.949, 5.793, 8.132], [6.05, 6.623, 1.736], [11.166, 7.756, 5.447], [4.251, 9.28, 5.769], [4.429, 11.047, 0.479], [9.67, 3.539, 0.309], [9.49, 10.486, 5.674], [9.348, 11.163, 11.031], [6.828, 5.673, 4.202], [4.348, 5.614, 3.523], [3.375, 0.825, 2.732], [9.604, 6.197, 9.395], [1.842, 10.088, 5.951], [5.226, 5.786, 10.422], [0.105, 6.01, 7.495], [0.027, 8.623, 7.947], [2.421, 8.209, 4.173], [5.588, 7.963, 3.925], [0.832, 8.438, 0.247], [7.634, 4.398, 10.277], [9.752, 0.478, 2.825], [0.893, 1.38, 3.301], [5.447, 1.933, 1.644], [0.193, 7.551, 2.686], [7.195, 3.853, 1.463], [7.032, 9.141, 5.832], [0.359, 0.093, 1.079], [5.389, 7.173, 6.407], [8.984, 8.694, 3.949], [5.189, 1.249, 7.276], [7.756, 1.975, 3.041], [9.379, 4.19, 7.617], [2.147, 7.639, 6.715], [0.828, 6.111, 0.594], [7.426, 7.134, 10.52], [11.061, 1.691, 10.283], [9.283, 1.71, 6.556], [3.235, 4.504, 1.451]], "Si": [[0.035, 0.142, 2.68], [4.104, 1.104, 1.299], [1.866, 7.226, 3.06], [5.199, 10.183, 10.606], [6.387, 4.958, 9.49], [8.24, 9.745, 4.908], [0.508, 7.483, 6.892], [11.131, 7.358, 1.039], [2.588, 3.559, 0.302], [10.495, 9.623, 8.903], [5.818, 2.248, 8.452], [6.43, 4.302, 4.986], [10.392, 5.15, 8.453], [5.726, 6.479, 3.276], [6.497, 2.791, 2.492], [11.039, 3.234, 10.76], [3.094, 4.703, 3.06], [8.979, 7.347, 10.329], [8.452, 3.005, 7.01], [1.873, 0.334, 6.434], [10.031, 0.299, 6.743], [3.685, 5.653, 9.709], [2.0, 7.268, 0.273], [4.225, 0.453, 8.404], [8.068, 3.384, 0.176], [7.812, 0.256, 11.279], [8.161, 0.441, 2.875], [5.616, 8.444, 5.467], [10.93, 0.209, 10.924], [2.423, 1.673, 3.75], [5.285, 5.815, 7.188], [2.705, 8.773, 5.677]]}}, "run_times": ["melt and quench on the learned potential PET-MAD-S 1.6 (with VASP's single points, to correct its pressure), 5 runs (101 atoms): 6,419 to 7,019 s each on 4 vCPUs (AMD EPYC).", "r²SCAN+rVV10 relaxation in VASP, 6 runs (99 to 101 atoms): 194 to 413 s each on 16 vCPUs (AMD EPYC, Intel Xeon).", "r²SCAN response to a field in VASP, 4 runs (101 atoms): 1,042 to 2,317 s each on 16 vCPUs (AMD EPYC).", "r²SCAN+rVV10 force constants in VASP, 4 runs (101 atoms): 458 to 808 s each on 16 vCPUs (AMD EPYC, Intel Xeon).", "r²SCAN+rVV10 elastic constants in VASP, 6 runs (99 to 101 atoms): 796 to 1,124 s each on 16 vCPUs (AMD EPYC).", "HSE06 levels in VASP, 4 runs (101 atoms): 151 to 207 s each on 16 vCPUs (AMD EPYC).", "r²SCAN optical spectrum in VASP, 4 runs (101 atoms): 514 to 1,076 s each on 16 vCPUs (AMD EPYC).", "r²SCAN response to a field in VASP (again, by damped steps, as the Born charges had missed their sum rule), 3 runs (101 atoms): 1,732 to 3,153 s each on 16 vCPUs (AMD EPYC, Intel Xeon).", "melt and quench on the learned potential PET-MAD-S 1.6 (99 atoms): 9,451 s on 4 vCPUs (AMD EPYC)."]}